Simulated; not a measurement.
{"formula": "CeCu2Al3", "space_group": "P6/mmm", "property": "Bader charges", "method": {"name": "r²SCAN, with Bader's analysis of the density", "program": "our DFT code", "known_error": "In our tests on over 100 crystals, our DFT code's and VASP's mean charges of an element differed by 0.01 e in the median, and by about 0.3 e at most, in perchlorates, where our DFT code's match a calculation with all the electrons."}, "notes": ["A Bader charge is not an oxidation state: in a salt it's usually smaller, and in an alloy it also counts how the atoms share the space.", "Our own script averages the atoms' charges, and gives any maximum of the density on a bond between two like atoms of a non-metal or metalloid to those atoms.", "Electrons between the atoms, as in an electride, count as an atom's unless the density has a maximum there.", "The remaining notes are on the crystal's structure and ground state.", "r²SCAN leaves the 4f electron of trivalent Ce at the Fermi level, which can make an insulator a metal. A partly filled 4f shell has several states in r²SCAN, and a calculation can end in one that is up to 0.1 eV per atom above the lowest.", "r²SCAN can give a metal moments that are too large, or that the real one lacks, and can choose the wrong order."], "caution": "The crystal's structure or ground state is in some doubt; see the notes after the results.", "values": {"mean_charges_e": {"Ce": 1.38, "Cu": -1.55, "Al": 0.57}, "mean_basin_volumes_Å3": {"Ce": 21.2, "Cu": 20.0, "Al": 13.9}}, "structure": {"cell": {"a": 5.403, "c": 4.076}, "sites": [["Ce", "1a", 0, 0, 0], ["Cu", "2c", "1/3", "2/3", 0], ["Al", "3g", 0.5, 0, 0.5]], "relaxed_in": "r²SCAN", "starting_structure": "a calculated one from the Open Quantum Materials Database"}, "ground_state": {"method": "r²SCAN", "program": "our DFT code", "energy_above_hull_meV_per_atom": 0, "magnetic_order": "ferromagnetic", "kind_of_order_is_decided_in_this_method": false}, "notes_on_the_results": {"notes": ["The remaining notes are on the crystal's structure and ground state.", "The magnetic order is undecided, since the lowest states are too close to rank with confidence."]}, "run_times": {"this_property": ["Our DFT code, r²SCAN single point with Bader charges, with its SCF unconverged (24 atoms, 243 k-points, spin-polarised): 5.5 min on 16 vCPUs (AMD EPYC).", "Our DFT code, r²SCAN single point with Bader charges (24 atoms, 243 k-points, spin-polarised): 9.1 min on 32 vCPUs (AMD EPYC).", "Together these used 6.3 vCPU-hours."]}}